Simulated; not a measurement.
{"formula": "Sr3SiAs4", "space_group": "Pnma", "property": "spin–orbit splittings at the band edges", "method": {"name": "r²SCAN with spin–orbit coupling", "program": "dft", "known_error": "In our tests on 11 semiconductors with no atom heavier than tellurium, r²SCAN's split-off energies were typically 5% under the measured ones (in Carrier and Wei, arXiv:cond-mat/0403409), while its gaps are usually too narrow, and its spin splittings have had only one test against measurement (Sakano et al., arXiv:1205.3005)."}, "notes": ["The bands, and so the gap, were made self-consistent with spin–orbit coupling, with no atom moved.", "The crystal has an inversion, which with time reversal keeps every level twofold, so no band's spins are split.", "Coordinates of k are in the reciprocal axes of the conventional cell.", "The remaining notes are on the crystal's structure and ground state.", "The gap in r²SCAN+rVV10 is typically 20 to 30% too narrow, by our tests."], "structure": {"cell": {"a": 8.306, "b": 10.543, "c": 9.707}, "sites": [["Sr", "4c", 0.1606, 0.25, 0.0867], ["Sr", "8d", 0.0362, 0.5502, 0.3115], ["Si", "4c", 0.2673, 0.25, 0.5496], ["As", "4c", 0.0407, 0.25, 0.4048], ["As", "4c", 0.2055, 0.25, 0.7784], ["As", "8d", 0.1367, 0.5472, 0.9642]], "relaxed_in": "r²SCAN+rVV10", "starting_structure": "a calculated one from the Alexandria database"}, "values": {"r²SCAN_gap_without_the_coupling_eV": 1.43, "r²SCAN_gap_with_the_coupling_eV": 1.42, "valence_top_at": "near k = (0.42, 0, 0)", "conduction_bottom_at": "near k = (0.35, 0, 0)", "valence_spin_splitting_meV": 0, "valence_spin_splitting_coefficient_α_eV_Å": 0, "conduction_spin_splitting_meV": 0, "conduction_spin_splitting_coefficient_α_eV_Å": 0}, "ground_state": {"method": "r²SCAN+rVV10", "program": "dft", "energy_above_hull_meV_per_atom": 47, "magnetic_order": "none"}, "notes_on_the_results": {"notes": ["Without the coupling, neither edge is a threefold level that lies clear of the other bands, so no split-off energy is given."]}, "run_times": {"this_property": ["r²SCAN single point (32 atoms, 3×3×3 k-mesh): 40 s on 4 vCPUs (Intel Xeon).", "r²SCAN single point (32 atoms, 54 k-points): 18 s on 16 vCPUs (AMD EPYC).", "r²SCAN single point with band energies, 3 runs (32 atoms, 3×3×3 k-mesh): from 16 s (bands at 7 k-points) to 37 s (bands at 48 k-points) on 16 vCPUs (AMD EPYC), summing to 83 s.", "r²SCAN+SOC single point with band energies (32 atoms, 3×3×3 k-mesh, with a search for the band edges over many further k-points): 53 s on 16 vCPUs (AMD EPYC).", "Together these used 44 vCPU-minutes."]}}